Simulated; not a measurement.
{"formula": "NiSn(PO4)2", "space_group": "P2_1/m", "property": "relaxed structure and formation energy", "method": {"name": "r²SCAN+U (U = 2.4 eV on Ni)", "program": "dft", "known_error": "On oxides and halides with a U in our tests, it missed measured formation enthalpies by 0.03 eV per atom and volumes by 1% on average. Its competing phases and elements may have used any of our builds. Put on one zero, their energies agreed within 0.13 meV per atom in nine of ten, but about one magnetic run in fifty ended in another state."}, "notes": ["A learned potential took the relaxation's first steps, and DFT finished it. No distortion of lower symmetry was looked for, except any that an order of spins or orbitals brings, so the crystal may be unstable against one.", "The values with spin–orbit coupling rest on a further run, with no atom moved and the spins started along c. All the others leave it out.", "The hull is built from a list of measured and predicted phases of these elements, in the same method. Most of those were relaxed by a learned potential and then loosely by DFT, which in a few left the potential's cell as it was.", "The energies of the metals with a U, and of O₂, F₂ and Cl₂, each have a shift that is fitted to measured formation enthalpies.", "A label such as P1 counts that element's sites, in the structure's order.", "The formation energy is relative to Ni's fitted energy, grey Sn, black P (measured enthalpies usually start from red P or else from white P, which lies higher) and O₂'s fitted energy.", "Our list of phases has no other structure of this formula, so none was compared.", "Its gap is called direct or indirect in the zone of the magnetic cell, which is twice as large as the crystal's primitive cell and folds its bands.", "In our tests on oxides of divalent Mn or Ni, the gap in r²SCAN with a U was mostly too narrow, by up to 1.8 eV.", "r²SCAN+U can choose the wrong magnetic order, or give one to a crystal that really has none."], "values": {"formation_energy_eV_per_atom": -2.153, "energy_above_hull_meV_per_atom": 33, "band_gap_eV": 3.5, "gap_is_direct": false, "least_direct_gap_eV": 3.54, "density_g_per_cm3": 4.38, "volume_Å3_per_atom": 11.6, "magnetic_order": "antiferromagnetic", "kind_of_order_is_decided_in_this_method": true, "net_moment_μB_per_formula_unit": 0.0, "formation_energy_with_spin_orbit_eV_per_atom": -2.151, "band_gap_with_spin_orbit_eV": 3.5, "dimensions_of_bonding": 3, "is_polar": false, "nearest_neighbours_Å": {"P–O": 1.49, "Ni–O": 1.97, "Sn–O": 1.99}, "neighbours": {"Ni": "6 O (2 at 1.97, 2 at 2.09 and 2 at 2.24 Å) [NiO₆ octahedron, uneven bonds, angles 66 to 112°]", "Sn": "6 O at 1.99 to 2.13 Å [SnO₆ octahedron, angles 68 to 111°]", "P1 and P2": "4 O at 1.49 to 1.58 Å", "O1 and O3": "1 P at 1.53 to 1.54 Å and 1 Sn at 1.99 to 2.02 Å (P–O–Sn 130 to 140°)", "O2 and O4": "1 P at 1.49 to 1.50 Å and 1 Ni at 1.97 Å (P–O–Ni 133 to 135°)", "O5 and O6": "1 P at 1.57 to 1.58 Å, 1 Sn at 2.07 to 2.13 Å and 1 Ni at 2.09 to 2.24 Å"}, "shortest_distances_of_other_pairs_Å": {"Ni–Sn": 3.79}, "lowest_mixture_of_other_formulas": [{"formula": "SnP2O7", "space_group": "P-1", "share_of_atoms": 0.556, "formation_energy_eV_per_atom": -2.341, "structure_is_from": "the Materials Project"}, {"formula": "Ni3(PO4)2", "space_group": "P2_1/c", "share_of_atoms": 0.361, "formation_energy_eV_per_atom": -1.996, "structure_is_from": "the Materials Project"}, {"formula": "SnO2", "space_group": "P4_2/mnm", "share_of_atoms": 0.083, "formation_energy_eV_per_atom": -1.968, "structure_is_from": "the Materials Project"}], "energy_above_that_mixture_meV_per_atom": 33}, "structure": {"cell": {"a": 4.856, "b": 5.828, "c": 9.839, "beta": 90.27}, "sites": [["Ni", "2e", 0.0725, 0.25, 0.2253], ["Sn", "2e", 0.4385, 0.25, 0.7258], ["P", "2e", 0.6142, 0.25, 0.4097], ["P", "2e", 0.8739, 0.25, 0.9144], ["O", "2e", 0.1822, 0.25, 0.8834], ["O", "2e", 0.309, 0.25, 0.3888], ["O", "2e", 0.6865, 0.25, 0.5618], ["O", "2e", 0.8291, 0.25, 0.0643], ["O", "4f", 0.2372, 0.5424, 0.6607], ["O", "4f", 0.2764, 0.5466, 0.1621]], "relaxed_in": "r²SCAN+U (U = 2.4 eV on Ni)", "before_relaxation": {"source": "a calculated one from the Materials Project", "space_group": "P2_1/m", "cell": {"a": 4.938, "b": 5.947, "c": 10.021, "beta": 90.33}, "sites": [["Ni", "2e", 0.0623, 0.25, 0.2243], ["Sn", "2e", 0.45, 0.25, 0.7247], ["P", "2e", 0.5999, 0.25, 0.4057], ["P", "2e", 0.8877, 0.25, 0.9102], ["O", "2e", 0.1945, 0.25, 0.8814], ["O", "2e", 0.2971, 0.25, 0.3866], ["O", "2e", 0.6783, 0.25, 0.5557], ["O", "2e", 0.8404, 0.25, 0.058], ["O", "4f", 0.2512, 0.5455, 0.6645], ["O", "4f", 0.2615, 0.5489, 0.1659]]}}, "notes_on_the_results": {"notes": ["Through its 6 O, Ni shares an edge with 1 P, and corners with 4 Sn and 4 P. Through its 6 O, Sn shares an edge with 1 P, and corners with 4 Ni and 4 P. Through its 4 O, P1 shares an edge with 1 Ni, and corners with 1 Ni and 3 Sn. Through its 4 O, P2 shares an edge with 1 Sn, and corners with 3 Ni and 1 Sn.", "The relaxed crystal is itself among the listed phases, one from Alexandria.", "Occupations of the d shells' natural orbitals, out of 1 for each spin, with U = 2.4 eV on Ni: Ni, majority 1.00 × 4, 0.99 and minority 1.00 × 3, 0.13, 0.09."]}, "run_times": {"relaxation_and_ground_state": ["The learned potential PET-OMat, first guess at the structure, which DFT may not use (24 atoms): 15 s on 4 vCPUs (AMD EPYC).", "r²SCAN+U single point, 5 runs (24 atoms): from 15 s (36 k-points, light settings) to 33 s (36 k-points, spin-polarised, light settings) on 4 vCPUs (AMD EPYC), summing to 2.0 min.", "r²SCAN+U single point, 10 runs (spin-polarised): from 12 s (48 atoms, 16 k-points, light settings) to 56 s (48 atoms, 64 k-points) on 16 vCPUs (AMD EPYC), summing to 3.3 min.", "r²SCAN+U relaxation (24 atoms, 36 k-points, spin-polarised, 7 steps): 18 s on 16 vCPUs (AMD EPYC).", "r²SCAN+U single point with band energies, 3 runs (48 atoms, spin-polarised): from 29 s (12 k-points, bands at 15 k-points) to 2.8 min (64 k-points, bands at 103 k-points) on 16 vCPUs (AMD EPYC), summing to 4.3 min.", "r²SCAN+U+SOC single point with band energies (48 atoms, 12 k-points, bands at 15 k-points): 10 min on 16 vCPUs (AMD EPYC).", "Together these used 4.9 vCPU-hours."]}}